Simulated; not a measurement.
{"formula": "PdAuBr4", "space_group": "P-1", "property": "orbital make-up of the electronic states", "method": {"name": "r²SCAN+rVV10, with Löwdin's projections of the states", "program": "our DFT code", "known_error": "In our tests on 61 crystals, our DFT code and VASP agreed within 0.05 eV on a centre and 1 point on a share nine times in ten, but another choice of orbitals often changes a share by 10 to 60% of itself, and typically moves a centre by 0.1 eV, or by 0.3 for an early metal's d and 0.7 for a metal's p."}, "notes": ["Our DFT code projects the states on free atoms' orbitals, made orthogonal by Löwdin's method, and our own script averages over energy, so counts and shares are approximate.", "A shell's centre is the mean energy of the middle 80% of its filled states, over all its element's atoms, and its marks are the means around their 10% and 90% points. Its count includes its share of the bonds, so a formally empty shell has one too.", "Energies are from the valence-band top, and states are counted down to −12 eV, or −17 for Br 4p. A shell may have gaps between its marks, so its centre is a mean and needn't be a level. Weight in a distant band can pull a mark far out, and the centre too.", "The shares of the highest filled and the lowest empty state are means over any states that are degenerate with them. Those within 0.3 eV can differ, since a flatter band nearby can outweigh that state.", "The rest of the states lies in shells that aren't named, such as most elements' outer s, or in no orbital, as between the atoms. Most metals' empty p shells aren't projected on, so their neighbours' counts and shares take in part of that weight.", "These states are calculated without spin–orbit coupling, which would split Au 5d and Br 4p.", "The remaining notes are on the crystal's structure and ground state.", "r²SCAN+rVV10 can choose the wrong magnetic order, or give one to a crystal that really has none."], "caution": "The crystal's structure or ground state is in some doubt; see the notes after the results.", "values": {"filled_shells": {"Pd 4d": {"electrons_per_atom": 8.9, "centre_eV": -2.64, "lower_mark_eV": -5.2, "upper_mark_eV": -1.2}, "Au 5d": {"electrons_per_atom": 9.5, "centre_eV": -3.83, "lower_mark_eV": -5.7, "upper_mark_eV": -2.1}, "Br 4p": {"electrons_per_atom": 5.3, "centre_eV": -3.29, "lower_mark_eV": -5.7, "upper_mark_eV": -1.3}}, "shares_within_0.3_eV_of_the_valence_band_top_percent": {"Br 4p": 61, "Au 5d": 24, "Pd 4d": 12, "the rest": 3}, "shares_within_0.3_eV_of_the_conduction_band_bottom_percent": {"Br 4p": 59, "Au 5d": 27, "Pd 4d": 11, "the rest": 4}, "shares_of_the_highest_filled_state_percent": {"Br 4p": 63, "Au 5d": 24, "Pd 4d": 10, "the rest": 3}, "shares_of_the_lowest_empty_state_percent": {"Br 4p": 55, "Au 5d": 28, "Pd 4d": 13, "the rest": 4}}, "structure": {"cell": {"a": 6.987, "b": 7.311, "c": 7.754, "alpha": 109.58, "beta": 100.97, "gamma": 109.78}, "sites": [["Pd", "2i", 0.0182, 0.2712, 0.0434], ["Au", "2i", 0.4183, 0.1479, 0.7742], ["Br", "2i", 0.1118, 0.7806, 0.6981], ["Br", "2i", 0.1768, 0.3417, 0.8044], ["Br", "2i", 0.3179, 0.0209, 0.2108], ["Br", "2i", 0.3401, 0.5632, 0.3138]], "relaxed_in": "r²SCAN+rVV10", "starting_structure": "a calculated one from the Alexandria database"}, "ground_state": {"method": "r²SCAN+rVV10", "program": "our DFT code", "energy_above_hull_meV_per_atom": 50, "magnetic_order": "antiferromagnetic"}, "notes_on_the_results": {"notes": ["The remaining notes are on the crystal's structure and ground state.", "The crystal's relaxation began in space group C2/c with 12 atoms in the primitive cell, and didn't keep that symmetry.", "In r²SCAN+rVV10, a gap as narrow as this crystal's is often half the real one, or less."]}, "run_times": {"this_property": ["Our DFT code, r²SCAN+rVV10 single point with density of states (24 atoms, 60 k-points, 320-point k-mesh for the density of states, spin-polarised): 2.7 min on 16 vCPUs (AMD EPYC)."]}}